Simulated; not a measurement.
{"formula": "Ra2NiWO6", "space_group": "Fm-3m", "property": "altermagnetism and spin splitting", "method": {"name": "r²SCAN+U (U = 2.4 eV on Ni and 3 eV on W)", "program": "dft", "known_error": "Its classing of a given order agreed with a second analysis for all 137 antiferromagnets in our tests, so it is as sure as the calculated order and structure."}, "notes": ["In the calculated order, spins are opposed in half of the Ni–Ni pairs at 5.81 Å and in all at 8.21 Å. The real crystal's pattern can be another.", "The values leave out spin–orbit coupling.", "The remaining notes are on the crystal's structure and ground state.", "Nearly all the compounds of Ra from which the hull is built are copies of like elements' compounds, so a missing competing phase is likelier than usual.", "In our tests on oxides of divalent Mn or Ni, the gap in r²SCAN with a U was mostly too narrow, by up to 1.8 eV.", "With spin–orbit coupling a gap in r²SCAN+U is usually too narrow, so it needn't be nearer the real one than the gap without.", "r²SCAN+U can choose the wrong magnetic order, or give one to a crystal that really has none."], "structure": {"cell": {"a": 8.211}, "sites": [["Ra", "8c", 0.25, 0.25, 0.25], ["Ni", "4a", 0, 0, 0], ["W", "4b", 0.5, 0.5, 0.5], ["O", "24e", 0.2639, 0, 0]], "relaxed_in": "r²SCAN+U (U = 2.4 eV on Ni and 3 eV on W)", "starting_structure": "a guess, made by putting other elements into another crystal's structure, with its cell estimated from like compounds, by learned potentials and a fit to DFT's volumes"}, "values": {"is_altermagnet": false, "largest_spin_moment_within_a_sphere_μB": 1.74}, "ground_state": {"method": "r²SCAN+U", "program": "dft", "energy_above_hull_meV_per_atom": 2, "magnetic_order": "antiferromagnetic"}, "notes_on_the_results": {"notes": ["It isn't an altermagnet, since a translation takes one spin's atoms to the other's, which makes the two spins' bands the same at every k-point. None of the orders that were searched is one."]}}